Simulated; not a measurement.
{"material": "amorphous Ti₀.₇Si₀.₃O₁.₂₂N₀.₅₂ on 4H-SiC", "family": "amorphous insulators on GaN and silicon carbide", "design": {"channel": "4H-SiC", "host": "Ti", "guest": "Si", "share": 0.3, "nitrogen": 0.3}, "what": "one periodic stack of amorphous Ti₀.₇Si₀.₃O₁.₂₂N₀.₅₂ and 4H-SiC(0001), with two interfaces", "formula": "Ti28C120H24N24O56Si132", "method": "Quenched from the melt with the learned potential PET-MAD, and partly relaxed in r²SCAN with the channel's inner planes held. The barriers use this stack's line-up, HSE06 edges for the channel, and dielectric-dependent PBE0 edges for the vibrating glass. The channel is two mirrored halves, whose backs are capped with hydrogen and face each other across a gap.", "check_against_measurements": {"summary": "Barriers for holes were compared with 18 photoemission values from three groups, mostly of simple oxides on GaN. A change of insulator within one group's values was 0.63 eV off, against 1.03 eV for predicting no change, but among the metal oxides alone it was hardly better than predicting no change. Barriers for electrons failed the same check (1.6 eV off, no better than no change), and oxynitrides, the interface's own dipole and the other properties are unchecked.", "properties": {"barrier for holes": {"bar": "missed, with an error in a change of 0.63 eV, where 0.5 was allowed and predicting no change gives 1.03", "least_change_taken_as_resolved": "0.65 eV"}}, "failed": {"barrier for electrons": "an error in a change of 1.63 eV, against a bar of 0.50 and 1.60 for predicting no change"}}, "known_limit": "Against 12 measured cases on GaN and SiC, ten of this method's conduction edges were within about 0.8 eV, as often high as low. MgO's was about 3 eV too low, and that of an oxide of Al and Ti 1.5 eV too high. So a change in the barrier for electrons between insulators was no better than predicting none.", "caveats": ["By our own rule, a cell is partly crystallised if its cations' strongest Bragg peak is over half a perfect crystal's. Glassy ones have 0.15 to 0.4 of it, and some lie between.", "The hybrid's gaps of these glasses can miss those of real films by about 2 eV either way. Silica's is 9.9 eV against a measured 8.9 (Afanas'ev and Stesmans, 2000), and MgO's barriers on GaN are 2.3 eV for holes and 0.1 for electrons, against a measured 1.2 and 2.8 (Supardan and colleagues, 2019)."], "quench_ps": 13.8, "partly_crystallised": false, "strongest_bragg_peak_of_the_cations": 0.206, "barriers_ev": {"electrons": -0.268, "holes": 1.04}, "r2scan_gap_at_one_k_point_ev": 1.113, "largest_force_left_ev_angstrom": 0.475, "structure_from_learned_potential": {"lattice_angstrom": [[9.228, 5.328, 0.0], [-9.228, 5.328, 0.0], [0.0, 0.0, 44.807]], "sites_fractional": [["Si", 0.9997, 0.4973, 0.6116], ["Si", 0.1669, 0.833, 0.6127], ["Si", 0.0014, 0.9998, 0.6122], ["Si", 0.1662, 0.3305, 0.6108], ["Si", 0.3343, 0.6681, 0.6139], ["Si", 0.3322, 0.1674, 0.6123], ["Si", 0.4994, 0.4987, 0.6111], ["Si", 0.6656, 0.8336, 0.6117], ["Si", 0.4964, 0.9988, 0.611], ["Si", 0.6619, 0.3317, 0.6119], ["Si", 0.8365, 0.6704, 0.6132], ["Si", 0.8358, 0.1718, 0.6114], ["C", 0.1666, 0.6661, 0.5985], ["C", 0.3311, 0.0003, 0.5979], ["C", 0.1664, 0.1649, 0.5972], ["C", 0.3331, 0.5012, 0.5986], ["C", 0.4986, 0.8329, 0.5978], ["C", 0.4976, 0.3324, 0.5967], ["C", 0.6677, 0.6669, 0.5984], ["C", 0.8342, 0.0012, 0.5987], ["C", 0.665, 0.1657, 0.5974], ["C", 0.8324, 0.4999, 0.5991], ["C", 0.0013, 0.834, 0.5979], ["C", 0.0022, 0.3344, 0.5967], ["Si", 0.1668, 0.6666, 0.556], ["Si", 0.3327, 0.0002, 0.5556], ["Si", 0.1667, 0.1661, 0.5554], ["Si", 0.3331, 0.5005, 0.5559], ["Si", 0.4994, 0.833, 0.5556], ["Si", 0.4993, 0.3327, 0.5552], ["Si", 0.6671, 0.6666, 0.5558], ["Si", 0.8336, 0.0002, 0.5559], ["Si", 0.6662, 0.1665, 0.5555], ["Si", 0.8331, 0.5002, 0.5561], ["Si", 0.0004, 0.8334, 0.5558], ["Si", 0.0004, 0.3337, 0.5551], ["C", 0.1667, 0.5, 0.5415], ["C", 0.3333, 0.8333, 0.5415], ["C", 0.1667, 1.0, 0.5415], ["C", 0.3333, 0.3333, 0.5415], ["C", 0.5, 0.6667, 0.5415], ["C", 0.5, 0.1667, 0.5415], ["C", 0.6667, 0.5, 0.5415], ["C", 0.8333, 0.8333, 0.5415], ["C", 0.6667, 1.0, 0.5415], ["C", 0.8333, 0.3333, 0.5415], ["C", 0.0, 0.6667, 0.5415], ["C", 0.0, 0.1667, 0.5415], ["Si", 0.1667, 0.5, 0.4992], ["Si", 0.3333, 0.8333, 0.4992], ["Si", 0.1667, 1.0, 0.4992], ["Si", 0.3333, 0.3333, 0.4992], ["Si", 0.5, 0.6667, 0.4992], ["Si", 0.5, 0.1667, 0.4992], ["Si", 0.6667, 0.5, 0.4992], ["Si", 0.8333, 0.8333, 0.4992], ["Si", 0.6667, 1.0, 0.4992], ["Si", 0.8333, 0.3333, 0.4992], ["Si", 0.0, 0.6667, 0.4992], ["Si", 0.0, 0.1667, 0.4992], ["C", 0.1667, 0.6667, 0.4851], ["C", 0.3333, 0.0, 0.4851], ["C", 0.1667, 0.1667, 0.4851], ["C", 0.3333, 0.5, 0.4851], ["C", 0.5, 0.8333, 0.4851], ["C", 0.5, 0.3333, 0.4851], ["C", 0.6667, 0.6667, 0.4851], ["C", 0.8333, 0.0, 0.4851], ["C", 0.6667, 0.1667, 0.4851], ["C", 0.8333, 0.5, 0.4851], ["C", 0.0, 0.8333, 0.4851], ["C", 0.0, 0.3333, 0.4851], ["Si", 0.1667, 0.6667, 0.443], ["Si", 0.3333, 0.0, 0.443], ["Si", 0.1667, 0.1667, 0.443], ["Si", 0.3333, 0.5, 0.443], ["Si", 0.5, 0.8333, 0.443], ["Si", 0.5, 0.3333, 0.443], ["Si", 0.6667, 0.6667, 0.443], ["Si", 0.8333, 0.0, 0.443], ["Si", 0.6667, 0.1667, 0.443], ["Si", 0.8333, 0.5, 0.443], ["Si", 0.0, 0.8333, 0.443], ["Si", 0.0, 0.3333, 0.443], ["C", 1.0, 0.5, 0.4291], ["C", 0.1667, 0.8333, 0.4291], ["C", 0.0, 0.0, 0.4291], ["C", 0.1667, 0.3333, 0.4291], ["C", 0.3333, 0.6667, 0.4291], ["C", 0.3333, 0.1667, 0.4291], ["C", 0.5, 0.5, 0.4291], ["C", 0.6667, 0.8333, 0.4291], ["C", 0.5, 1.0, 0.4291], ["C", 0.6667, 0.3333, 0.4291], ["C", 0.8333, 0.6667, 0.4291], ["C", 0.8333, 0.1667, 0.4291], ["Si", 1.0, 0.5, 0.3868], ["Si", 0.1667, 0.8333, 0.3868], ["Si", 0.0, 0.0, 0.3868], ["Si", 0.1667, 0.3333, 0.3868], ["Si", 0.3333, 0.6667, 0.3868], ["Si", 0.3333, 0.1667, 0.3868], ["Si", 0.5, 0.5, 0.3868], ["Si", 0.6667, 0.8333, 0.3868], ["Si", 0.5, 1.0, 0.3868], ["Si", 0.6667, 0.3333, 0.3868], ["Si", 0.8333, 0.6667, 0.3868], ["Si", 0.8333, 0.1667, 0.3868], ["C", 0.1667, 0.6667, 0.3728], ["C", 0.3333, 0.0, 0.3728], ["C", 0.1667, 0.1667, 0.3728], ["C", 0.3333, 0.5, 0.3728], ["C", 0.5, 0.8333, 0.3728], ["C", 0.5, 0.3333, 0.3728], ["C", 0.6667, 0.6667, 0.3728], ["C", 0.8333, 0.0, 0.3728], ["C", 0.6667, 0.1667, 0.3728], ["C", 0.8333, 0.5, 0.3728], ["C", 0.0, 0.8333, 0.3728], ["C", 0.0, 0.3333, 0.3728], ["H", 0.1667, 0.6667, 0.3489], ["H", 0.3333, 0.0, 0.3489], ["H", 0.1667, 0.1667, 0.3489], ["H", 0.3333, 0.5, 0.3489], ["H", 0.5, 0.8333, 0.3489], ["H", 0.5, 0.3333, 0.3489], ["H", 0.6667, 0.6667, 0.3489], ["H", 0.8333, 0.0, 0.3489], ["H", 0.6667, 0.1667, 0.3489], ["H", 0.8333, 0.5, 0.3489], ["H", 0.0, 0.8333, 0.3489], ["H", 0.0, 0.3333, 0.3489], ["Si", 0.002, 0.5021, 0.0068], ["Si", 0.1725, 0.8421, 0.9984], ["Si", 0.0026, 0.0127, 0.9973], ["Si", 0.168, 0.3388, 0.9978], ["Si", 0.3356, 0.6692, 0.9992], ["Si", 0.3328, 0.1716, 0.002], ["Si", 0.5028, 0.505, 0.9995], ["Si", 0.6705, 0.8352, 0.9995], ["Si", 0.5021, 0.01, 0.9974], ["Si", 0.6698, 0.3378, 0.9997], ["Si", 0.8339, 0.6711, 0.9997], ["Si", 0.831, 0.1681, 0.0003], ["C", 0.1688, 0.6717, 0.0132], ["C", 0.3357, 0.0035, 0.0145], ["C", 0.1667, 0.172, 0.0143], ["C", 0.3356, 0.5039, 0.013], ["C", 0.5025, 0.8394, 0.0116], ["C", 0.5036, 0.3389, 0.0135], ["C", 0.6686, 0.6693, 0.0146], ["C", 0.834, 0.0027, 0.0138], ["C", 0.6669, 0.1708, 0.0138], ["C", 0.8357, 0.5053, 0.014], ["C", 0.0026, 0.8405, 0.011], ["C", 0.9988, 0.3346, 0.0147], ["Si", 0.1676, 0.6682, 0.0566], ["Si", 0.3338, 0.0003, 0.0562], ["Si", 0.1661, 0.1674, 0.0559], ["Si", 0.334, 0.5004, 0.0556], ["Si", 0.5008, 0.8348, 0.0552], ["Si", 0.5006, 0.3344, 0.0561], ["Si", 0.6669, 0.6673, 0.0563], ["Si", 0.8336, 0.0001, 0.0559], ["Si", 0.6659, 0.1666, 0.056], ["Si", 0.8331, 0.5006, 0.0569], ["Si", 0.0007, 0.8359, 0.0551], ["Si", 0.9998, 0.3328, 0.0569], ["C", 0.1667, 0.5, 0.0701], ["C", 0.3333, 0.8333, 0.0701], ["C", 0.1667, 1.0, 0.0701], ["C", 0.3333, 0.3333, 0.0701], ["C", 0.5, 0.6667, 0.0701], ["C", 0.5, 0.1667, 0.0701], ["C", 0.6667, 0.5, 0.0701], ["C", 0.8333, 0.8333, 0.0701], ["C", 0.6667, 1.0, 0.0701], ["C", 0.8333, 0.3333, 0.0701], ["C", 0.0, 0.6667, 0.0701], ["C", 0.0, 0.1667, 0.0701], ["Si", 0.1667, 0.5, 0.1124], ["Si", 0.3333, 0.8333, 0.1124], ["Si", 0.1667, 1.0, 0.1124], ["Si", 0.3333, 0.3333, 0.1124], ["Si", 0.5, 0.6667, 0.1124], ["Si", 0.5, 0.1667, 0.1124], ["Si", 0.6667, 0.5, 0.1124], ["Si", 0.8333, 0.8333, 0.1124], ["Si", 0.6667, 1.0, 0.1124], ["Si", 0.8333, 0.3333, 0.1124], ["Si", 0.0, 0.6667, 0.1124], ["Si", 0.0, 0.1667, 0.1124], ["C", 0.1667, 0.6667, 0.1265], ["C", 0.3333, 0.0, 0.1265], ["C", 0.1667, 0.1667, 0.1265], ["C", 0.3333, 0.5, 0.1265], ["C", 0.5, 0.8333, 0.1265], ["C", 0.5, 0.3333, 0.1265], ["C", 0.6667, 0.6667, 0.1265], ["C", 0.8333, 0.0, 0.1265], ["C", 0.6667, 0.1667, 0.1265], ["C", 0.8333, 0.5, 0.1265], ["C", 0.0, 0.8333, 0.1265], ["C", 0.0, 0.3333, 0.1265], ["Si", 0.1667, 0.6667, 0.1686], ["Si", 0.3333, 0.0, 0.1686], ["Si", 0.1667, 0.1667, 0.1686], ["Si", 0.3333, 0.5, 0.1686], ["Si", 0.5, 0.8333, 0.1686], ["Si", 0.5, 0.3333, 0.1686], ["Si", 0.6667, 0.6667, 0.1686], ["Si", 0.8333, 0.0, 0.1686], ["Si", 0.6667, 0.1667, 0.1686], ["Si", 0.8333, 0.5, 0.1686], ["Si", 0.0, 0.8333, 0.1686], ["Si", 0.0, 0.3333, 0.1686], ["C", 1.0, 0.5, 0.1825], ["C", 0.1667, 0.8333, 0.1825], ["C", 0.0, 0.0, 0.1825], ["C", 0.1667, 0.3333, 0.1825], ["C", 0.3333, 0.6667, 0.1825], ["C", 0.3333, 0.1667, 0.1825], ["C", 0.5, 0.5, 0.1825], ["C", 0.6667, 0.8333, 0.1825], ["C", 0.5, 1.0, 0.1825], ["C", 0.6667, 0.3333, 0.1825], ["C", 0.8333, 0.6667, 0.1825], ["C", 0.8333, 0.1667, 0.1825], ["Si", 1.0, 0.5, 0.2248], ["Si", 0.1667, 0.8333, 0.2248], ["Si", 0.0, 0.0, 0.2248], ["Si", 0.1667, 0.3333, 0.2248], ["Si", 0.3333, 0.6667, 0.2248], ["Si", 0.3333, 0.1667, 0.2248], ["Si", 0.5, 0.5, 0.2248], ["Si", 0.6667, 0.8333, 0.2248], ["Si", 0.5, 1.0, 0.2248], ["Si", 0.6667, 0.3333, 0.2248], ["Si", 0.8333, 0.6667, 0.2248], ["Si", 0.8333, 0.1667, 0.2248], ["C", 0.1667, 0.6667, 0.2389], ["C", 0.3333, 0.0, 0.2389], ["C", 0.1667, 0.1667, 0.2389], ["C", 0.3333, 0.5, 0.2389], ["C", 0.5, 0.8333, 0.2389], ["C", 0.5, 0.3333, 0.2389], ["C", 0.6667, 0.6667, 0.2389], ["C", 0.8333, 0.0, 0.2389], ["C", 0.6667, 0.1667, 0.2389], ["C", 0.8333, 0.5, 0.2389], ["C", 0.0, 0.8333, 0.2389], ["C", 0.0, 0.3333, 0.2389], ["H", 0.1667, 0.6667, 0.2627], ["H", 0.3333, 0.0, 0.2627], ["H", 0.1667, 0.1667, 0.2627], ["H", 0.3333, 0.5, 0.2627], ["H", 0.5, 0.8333, 0.2627], ["H", 0.5, 0.3333, 0.2627], ["H", 0.6667, 0.6667, 0.2627], ["H", 0.8333, 0.0, 0.2627], ["H", 0.6667, 0.1667, 0.2627], ["H", 0.8333, 0.5, 0.2627], ["H", 0.0, 0.8333, 0.2627], ["H", 0.0, 0.3333, 0.2627], ["N", 0.1728, 0.8328, 0.6516], ["Ti", 0.181, 0.6656, 0.6734], ["N", 0.5033, 0.0416, 0.9582], ["O", 0.7496, 0.9865, 0.8164], ["O", 0.0567, 0.7915, 0.8157], ["O", 0.9823, 0.1998, 0.6937], ["O", 0.9372, 0.3205, 0.8029], ["O", 0.5734, 0.6669, 0.7028], ["N", 0.1142, 0.735, 0.7595], ["O", 0.222, 0.2787, 0.8148], ["O", 0.6732, 0.2944, 0.7569], ["N", 0.4651, 0.0488, 0.8729], ["N", 0.5258, 0.8394, 0.8577], ["Ti", 0.3953, 0.6319, 0.8358], ["O", 0.0081, 0.0132, 0.8181], ["Ti", 0.8014, 0.695, 0.8726], ["O", 0.7525, 0.575, 0.9101], ["O", 0.6549, 0.8261, 0.6479], ["Ti", 0.6578, 0.5356, 0.7988], ["O", 0.3116, 0.8245, 0.7003], ["N", 0.0574, 0.444, 0.8624], ["Ti", 0.6876, 0.1305, 0.935], ["O", 0.2453, 0.5416, 0.8073], ["O", 0.4893, 0.0027, 0.6479], ["Ti", 0.5322, 0.7772, 0.6794], ["Ti", 0.3982, 0.5904, 0.7757], ["Ti", 0.3185, 0.9987, 0.6773], ["O", 0.2529, 0.787, 0.8506], ["O", 0.4955, 0.4797, 0.6476], ["N", 0.5577, 0.3366, 0.8101], ["O", 0.2401, 0.2982, 0.7063], ["Si", 0.8853, 0.014, 0.8382], ["Si", 0.5799, 0.9304, 0.8199], ["O", 0.063, 0.9502, 0.7675], ["Si", 0.1213, 0.8266, 0.8491], ["O", 0.2599, 0.4175, 0.7544], ["O", 0.7384, 0.8517, 0.7512], ["Ti", 0.8559, 0.2743, 0.7667], ["O", 0.7451, 0.608, 0.838], ["Si", 0.4931, 0.3394, 0.6633], ["N", 0.1446, 0.3359, 0.9616], ["Ti", 0.3979, 0.3668, 0.8356], ["O", 0.8154, 0.6517, 0.963], ["Si", 0.3401, 0.1, 0.8799], ["O", 0.5043, 0.3654, 0.6998], ["O", 0.3058, 0.0637, 0.8052], ["Ti", 0.167, 0.1007, 0.7933], ["Ti", 0.5792, 0.2173, 0.8459], ["N", 0.8123, 0.8871, 0.8657], ["Ti", 0.8168, 0.9981, 0.7259], ["O", 0.9561, 0.1789, 0.8509], ["Ti", 0.2101, 0.7064, 0.9385], ["O", 0.3218, 0.6689, 0.9628], ["O", 0.0136, 0.564, 0.943], ["Ti", 0.1386, 0.1708, 0.675], ["O", 0.3248, 0.7899, 0.9056], ["O", 0.6932, 0.3542, 0.9634], ["O", 0.3354, 0.4757, 0.859], ["O", 0.7621, 0.5454, 0.7186], ["Si", 0.953, 0.3363, 0.6743], ["O", 0.9805, 0.2077, 0.9116], ["O", 0.7544, 0.2796, 0.858], ["O", 0.0142, 0.0015, 0.6492], ["Ti", 0.9499, 0.5929, 0.738], ["Ti", 0.917, 0.2881, 0.8807], ["N", 0.5232, 0.1318, 0.7019], ["Si", 0.3396, 0.0339, 0.9481], ["O", 0.4728, 0.7895, 0.801], ["O", 0.1692, 0.0086, 0.6942], ["N", 0.9862, 0.435, 0.7454], ["O", 0.0087, 0.4909, 0.6486], ["O", 0.6771, 0.8129, 0.963], ["Ti", 0.0949, 0.347, 0.728], ["N", 0.3386, 0.6773, 0.6526], ["O", 0.5193, 0.5203, 0.9624], ["Ti", 0.6623, 0.662, 0.9408], ["O", 0.971, 0.181, 0.7501], ["Ti", 0.0898, 0.3706, 0.829], ["O", 0.1053, 0.465, 0.6929], ["N", 0.3352, 0.1797, 0.6523], ["N", 0.4352, 0.2694, 0.8657], ["O", 0.6782, 0.9974, 0.9062], ["Ti", 0.9815, 0.8182, 0.6787], ["Si", 0.3922, 0.8698, 0.8737], ["Ti", 0.7007, 0.6748, 0.7339], ["O", 0.189, 0.9915, 0.8621], ["N", 0.8079, 0.3189, 0.6958], ["Si", 0.6651, 0.8691, 0.8846], ["O", 0.1559, 0.3068, 0.6472], ["Si", 0.0137, 0.7878, 0.7807], ["O", 0.3307, 0.1617, 0.966], ["Ti", 0.4713, 0.1516, 0.7818], ["O", 0.3049, 0.0684, 0.9151], ["N", 0.6363, 0.9556, 0.7018], ["Ti", 0.6697, 0.3363, 0.7159], ["Ti", 0.8205, 0.4804, 0.9345], ["O", 0.5599, 0.0726, 0.8138], ["O", 0.8759, 0.8665, 0.7044], ["N", 0.8402, 0.2026, 0.6485], ["Ti", 0.2979, 0.8078, 0.7432], ["O", 0.9878, 0.7345, 0.8721], ["N", 0.8313, 0.1607, 0.962], ["Ti", 0.3906, 0.3654, 0.7354], ["O", 0.7912, 0.3159, 0.9141], ["O", 0.6238, 0.7191, 0.9027], ["Si", 0.0038, 0.1925, 0.9468], ["O", 0.3516, 0.2155, 0.7595], ["O", 0.0222, 0.6889, 0.6997], ["Si", 0.5715, 0.0364, 0.7266], ["O", 0.9988, 0.0399, 0.961], ["N", 0.4395, 0.993, 0.7539], ["O", 0.3813, 0.6963, 0.746], ["N", 0.5398, 0.5348, 0.7577], ["N", 0.632, 0.318, 0.6498], ["O", 0.856, 0.6949, 0.6494], ["N", 0.2067, 0.8604, 0.9599], ["Ti", 0.6615, 0.1641, 0.6675], ["N", 0.8408, 0.654, 0.7711], ["O", 0.7167, 0.0906, 0.7479], ["N", 0.504, 0.5676, 0.8141]]}, "structure_after_r2scan": {"lattice_angstrom": [[9.228, 5.328, 0.0], [-9.228, 5.328, 0.0], [0.0, 0.0, 44.807]], "sites_fractional": [["Si", 0.0008, 0.4957, 0.6116], ["Si", 0.1673, 0.8309, 0.6126], ["Si", 0.0019, 0.9982, 0.6118], ["Si", 0.1665, 0.3289, 0.6107], ["Si", 0.3366, 0.6662, 0.6141], ["Si", 0.3326, 0.1662, 0.612], ["Si", 0.5005, 0.4974, 0.6108], ["Si", 0.6669, 0.831, 0.6115], ["Si", 0.4972, 0.9977, 0.6107], ["Si", 0.6632, 0.3312, 0.6108], ["Si", 0.837, 0.6687, 0.6126], ["Si", 0.8365, 0.1706, 0.6114], ["C", 0.1681, 0.6646, 0.5988], ["C", 0.3316, 0.9989, 0.5979], ["C", 0.1668, 0.1639, 0.5971], ["C", 0.334, 0.4994, 0.5986], ["C", 0.5001, 0.8319, 0.5981], ["C", 0.498, 0.3316, 0.5964], ["C", 0.6682, 0.665, 0.598], ["C", 0.8345, 0.9998, 0.5988], ["C", 0.6658, 0.1645, 0.5972], ["C", 0.8343, 0.4992, 0.5988], ["C", 0.002, 0.8326, 0.5977], ["C", 0.0028, 0.3332, 0.5967], ["Si", 0.1672, 0.6663, 0.556], ["Si", 0.3325, 0.9999, 0.5556], ["Si", 0.1668, 0.1659, 0.5553], ["Si", 0.3332, 0.5002, 0.5558], ["Si", 0.4996, 0.8327, 0.5557], ["Si", 0.4991, 0.3326, 0.555], ["Si", 0.6672, 0.6662, 0.5556], ["Si", 0.8336, 1.0, 0.5559], ["Si", 0.6663, 0.166, 0.5553], ["Si", 0.8335, 0.5001, 0.5559], ["Si", 0.0006, 0.8333, 0.5556], ["Si", 0.0005, 0.3334, 0.5551], ["C", 0.1667, 0.5, 0.5415], ["C", 0.3333, 0.8333, 0.5415], ["C", 0.1667, 1.0, 0.5415], ["C", 0.3333, 0.3333, 0.5415], ["C", 0.5, 0.6667, 0.5415], ["C", 0.5, 0.1667, 0.5415], ["C", 0.6667, 0.5, 0.5415], ["C", 0.8333, 0.8333, 0.5415], ["C", 0.6667, 1.0, 0.5415], ["C", 0.8333, 0.3333, 0.5415], ["C", 0.0, 0.6667, 0.5415], ["C", 0.0, 0.1667, 0.5415], ["Si", 0.1667, 0.5, 0.4992], ["Si", 0.3333, 0.8333, 0.4992], ["Si", 0.1667, 1.0, 0.4992], ["Si", 0.3333, 0.3333, 0.4992], ["Si", 0.5, 0.6667, 0.4992], ["Si", 0.5, 0.1667, 0.4992], ["Si", 0.6667, 0.5, 0.4992], ["Si", 0.8333, 0.8333, 0.4992], ["Si", 0.6667, 1.0, 0.4992], ["Si", 0.8333, 0.3333, 0.4992], ["Si", 0.0, 0.6667, 0.4992], ["Si", 0.0, 0.1667, 0.4992], ["C", 0.1667, 0.6667, 0.4851], ["C", 0.3333, 0.0, 0.4851], ["C", 0.1667, 0.1667, 0.4851], ["C", 0.3333, 0.5, 0.4851], ["C", 0.5, 0.8333, 0.4851], ["C", 0.5, 0.3333, 0.4851], ["C", 0.6667, 0.6667, 0.4851], ["C", 0.8333, 0.0, 0.4851], ["C", 0.6667, 0.1667, 0.4851], ["C", 0.8333, 0.5, 0.4851], ["C", 0.0, 0.8333, 0.4851], ["C", 0.0, 0.3333, 0.4851], ["Si", 0.1667, 0.6667, 0.443], ["Si", 0.3333, 0.0, 0.443], ["Si", 0.1667, 0.1667, 0.443], ["Si", 0.3333, 0.5, 0.443], ["Si", 0.5, 0.8333, 0.443], ["Si", 0.5, 0.3333, 0.443], ["Si", 0.6667, 0.6667, 0.443], ["Si", 0.8333, 0.0, 0.443], ["Si", 0.6667, 0.1667, 0.443], ["Si", 0.8333, 0.5, 0.443], ["Si", 0.0, 0.8333, 0.443], ["Si", 0.0, 0.3333, 0.443], ["C", 1.0, 0.5, 0.4291], ["C", 0.1667, 0.8333, 0.4291], ["C", 0.0, 0.0, 0.4291], ["C", 0.1667, 0.3333, 0.4291], ["C", 0.3333, 0.6667, 0.4291], ["C", 0.3333, 0.1667, 0.4291], ["C", 0.5, 0.5, 0.4291], ["C", 0.6667, 0.8333, 0.4291], ["C", 0.5, 1.0, 0.4291], ["C", 0.6667, 0.3333, 0.4291], ["C", 0.8333, 0.6667, 0.4291], ["C", 0.8333, 0.1667, 0.4291], ["Si", 1.0, 0.5, 0.3868], ["Si", 0.1667, 0.8333, 0.3868], ["Si", 0.0, 0.0, 0.3868], ["Si", 0.1667, 0.3333, 0.3868], ["Si", 0.3333, 0.6667, 0.3868], ["Si", 0.3333, 0.1667, 0.3868], ["Si", 0.5, 0.5, 0.3868], ["Si", 0.6667, 0.8333, 0.3868], ["Si", 0.5, 1.0, 0.3868], ["Si", 0.6667, 0.3333, 0.3868], ["Si", 0.8333, 0.6667, 0.3868], ["Si", 0.8333, 0.1667, 0.3868], ["C", 0.1667, 0.6667, 0.3728], ["C", 0.3333, 0.0, 0.3728], ["C", 0.1667, 0.1667, 0.3728], ["C", 0.3333, 0.5, 0.3728], ["C", 0.5, 0.8333, 0.3728], ["C", 0.5, 0.3333, 0.3728], ["C", 0.6667, 0.6667, 0.3728], ["C", 0.8333, 0.0, 0.3728], ["C", 0.6667, 0.1667, 0.3728], ["C", 0.8333, 0.5, 0.3728], ["C", 0.0, 0.8333, 0.3728], ["C", 0.0, 0.3333, 0.3728], ["H", 0.1667, 0.6667, 0.3489], ["H", 0.3333, 0.0, 0.3489], ["H", 0.1667, 0.1667, 0.3489], ["H", 0.3333, 0.5, 0.3489], ["H", 0.5, 0.8333, 0.3489], ["H", 0.5, 0.3333, 0.3489], ["H", 0.6667, 0.6667, 0.3489], ["H", 0.8333, 0.0, 0.3489], ["H", 0.6667, 0.1667, 0.3489], ["H", 0.8333, 0.5, 0.3489], ["H", 0.0, 0.8333, 0.3489], ["H", 0.0, 0.3333, 0.3489], ["Si", 0.9992, 0.5026, 0.9993], ["Si", 0.1705, 0.8371, 0.9994], ["Si", 0.0, 0.0073, 0.9982], ["Si", 0.1621, 0.334, 0.9978], ["Si", 0.3343, 0.6668, 0.0009], ["Si", 0.3293, 0.1668, 0.0016], ["Si", 0.4982, 0.5, 0.0008], ["Si", 0.6688, 0.8318, 0.0001], ["Si", 0.5002, 0.0067, 0.9979], ["Si", 0.6661, 0.3355, 0.0013], ["Si", 0.8306, 0.6658, 0.0001], ["Si", 0.83, 0.1659, 0.001], ["C", 0.1661, 0.6677, 0.0135], ["C", 0.334, 0.0012, 0.0146], ["C", 0.1651, 0.1689, 0.0143], ["C", 0.3318, 0.4998, 0.0136], ["C", 0.5018, 0.8375, 0.0122], ["C", 0.4987, 0.3339, 0.014], ["C", 0.6659, 0.6657, 0.015], ["C", 0.8325, 0.9996, 0.0143], ["C", 0.6646, 0.168, 0.014], ["C", 0.8341, 0.5019, 0.0141], ["C", 0.0001, 0.8362, 0.0113], ["C", 0.9968, 0.3364, 0.0138], ["Si", 0.166, 0.6664, 0.056], ["Si", 0.3335, 0.9997, 0.0563], ["Si", 0.1658, 0.1669, 0.0559], ["Si", 0.3327, 0.4993, 0.0559], ["Si", 0.5006, 0.8346, 0.0555], ["Si", 0.4996, 0.3334, 0.0563], ["Si", 0.6666, 0.6665, 0.0565], ["Si", 0.8335, 0.9997, 0.0561], ["Si", 0.666, 0.1665, 0.0562], ["Si", 0.8338, 0.5001, 0.0563], ["Si", 0.0003, 0.8346, 0.0552], ["Si", 0.9994, 0.3342, 0.0558], ["C", 0.1667, 0.5, 0.0701], ["C", 0.3333, 0.8333, 0.0701], ["C", 0.1667, 1.0, 0.0701], ["C", 0.3333, 0.3333, 0.0701], ["C", 0.5, 0.6667, 0.0701], ["C", 0.5, 0.1667, 0.0701], ["C", 0.6667, 0.5, 0.0701], ["C", 0.8333, 0.8333, 0.0701], ["C", 0.6667, 1.0, 0.0701], ["C", 0.8333, 0.3333, 0.0701], ["C", 0.0, 0.6667, 0.0701], ["C", 0.0, 0.1667, 0.0701], ["Si", 0.1667, 0.5, 0.1124], ["Si", 0.3333, 0.8333, 0.1124], ["Si", 0.1667, 1.0, 0.1124], ["Si", 0.3333, 0.3333, 0.1124], ["Si", 0.5, 0.6667, 0.1124], ["Si", 0.5, 0.1667, 0.1124], ["Si", 0.6667, 0.5, 0.1124], ["Si", 0.8333, 0.8333, 0.1124], ["Si", 0.6667, 1.0, 0.1124], ["Si", 0.8333, 0.3333, 0.1124], ["Si", 0.0, 0.6667, 0.1124], ["Si", 0.0, 0.1667, 0.1124], ["C", 0.1667, 0.6667, 0.1265], ["C", 0.3333, 0.0, 0.1265], ["C", 0.1667, 0.1667, 0.1265], ["C", 0.3333, 0.5, 0.1265], ["C", 0.5, 0.8333, 0.1265], ["C", 0.5, 0.3333, 0.1265], ["C", 0.6667, 0.6667, 0.1265], ["C", 0.8333, 0.0, 0.1265], ["C", 0.6667, 0.1667, 0.1265], ["C", 0.8333, 0.5, 0.1265], ["C", 0.0, 0.8333, 0.1265], ["C", 0.0, 0.3333, 0.1265], ["Si", 0.1667, 0.6667, 0.1686], ["Si", 0.3333, 0.0, 0.1686], ["Si", 0.1667, 0.1667, 0.1686], ["Si", 0.3333, 0.5, 0.1686], ["Si", 0.5, 0.8333, 0.1686], ["Si", 0.5, 0.3333, 0.1686], ["Si", 0.6667, 0.6667, 0.1686], ["Si", 0.8333, 0.0, 0.1686], ["Si", 0.6667, 0.1667, 0.1686], ["Si", 0.8333, 0.5, 0.1686], ["Si", 0.0, 0.8333, 0.1686], ["Si", 0.0, 0.3333, 0.1686], ["C", 1.0, 0.5, 0.1825], ["C", 0.1667, 0.8333, 0.1825], ["C", 0.0, 0.0, 0.1825], ["C", 0.1667, 0.3333, 0.1825], ["C", 0.3333, 0.6667, 0.1825], ["C", 0.3333, 0.1667, 0.1825], ["C", 0.5, 0.5, 0.1825], ["C", 0.6667, 0.8333, 0.1825], ["C", 0.5, 1.0, 0.1825], ["C", 0.6667, 0.3333, 0.1825], ["C", 0.8333, 0.6667, 0.1825], ["C", 0.8333, 0.1667, 0.1825], ["Si", 1.0, 0.5, 0.2248], ["Si", 0.1667, 0.8333, 0.2248], ["Si", 0.0, 0.0, 0.2248], ["Si", 0.1667, 0.3333, 0.2248], ["Si", 0.3333, 0.6667, 0.2248], ["Si", 0.3333, 0.1667, 0.2248], ["Si", 0.5, 0.5, 0.2248], ["Si", 0.6667, 0.8333, 0.2248], ["Si", 0.5, 1.0, 0.2248], ["Si", 0.6667, 0.3333, 0.2248], ["Si", 0.8333, 0.6667, 0.2248], ["Si", 0.8333, 0.1667, 0.2248], ["C", 0.1667, 0.6667, 0.2389], ["C", 0.3333, 0.0, 0.2389], ["C", 0.1667, 0.1667, 0.2389], ["C", 0.3333, 0.5, 0.2389], ["C", 0.5, 0.8333, 0.2389], ["C", 0.5, 0.3333, 0.2389], ["C", 0.6667, 0.6667, 0.2389], ["C", 0.8333, 0.0, 0.2389], ["C", 0.6667, 0.1667, 0.2389], ["C", 0.8333, 0.5, 0.2389], ["C", 0.0, 0.8333, 0.2389], ["C", 0.0, 0.3333, 0.2389], ["H", 0.1667, 0.6667, 0.2627], ["H", 0.3333, 0.0, 0.2627], ["H", 0.1667, 0.1667, 0.2627], ["H", 0.3333, 0.5, 0.2627], ["H", 0.5, 0.8333, 0.2627], ["H", 0.5, 0.3333, 0.2627], ["H", 0.6667, 0.6667, 0.2627], ["H", 0.8333, 0.0, 0.2627], ["H", 0.6667, 0.1667, 0.2627], ["H", 0.8333, 0.5, 0.2627], ["H", 0.0, 0.8333, 0.2627], ["H", 0.0, 0.3333, 0.2627], ["N", 0.1718, 0.8267, 0.6517], ["Ti", 0.1819, 0.6582, 0.6731], ["N", 0.499, 0.0347, 0.9584], ["O", 0.727, 0.9457, 0.8223], ["O", 0.0785, 0.7878, 0.8143], ["O", 0.9863, 0.1977, 0.6931], ["O", 0.9278, 0.2806, 0.8038], ["O", 0.5699, 0.6373, 0.7045], ["N", 0.1101, 0.726, 0.7574], ["O", 0.1784, 0.2152, 0.8144], ["O", 0.6827, 0.2739, 0.7593], ["N", 0.4476, 0.0128, 0.8742], ["N", 0.5009, 0.7951, 0.8606], ["Ti", 0.3769, 0.5727, 0.8384], ["O", 0.9567, 0.9296, 0.8275], ["Ti", 0.7981, 0.6717, 0.8745], ["O", 0.7433, 0.5618, 0.9114], ["O", 0.6595, 0.8171, 0.6479], ["Ti", 0.659, 0.515, 0.801], ["O", 0.3026, 0.8147, 0.7009], ["N", 0.0426, 0.4141, 0.8629], ["Ti", 0.6816, 0.1149, 0.9359], ["O", 0.2321, 0.5043, 0.8088], ["O", 0.489, 0.0029, 0.6476], ["Ti", 0.5362, 0.75, 0.6789], ["Ti", 0.3859, 0.5645, 0.7772], ["Ti", 0.3202, 0.9921, 0.6769], ["O", 0.2368, 0.7504, 0.8525], ["O", 0.4983, 0.479, 0.6475], ["N", 0.5756, 0.318, 0.8106], ["O", 0.2461, 0.2928, 0.7055], ["Si", 0.8551, 0.9716, 0.8453], ["Si", 0.5566, 0.886, 0.8233], ["O", 0.0623, 0.9424, 0.7734], ["Si", 0.1151, 0.7977, 0.8496], ["O", 0.2604, 0.3894, 0.7557], ["O", 0.7464, 0.8393, 0.7518], ["Ti", 0.8595, 0.2513, 0.7668], ["O", 0.7417, 0.5918, 0.8392], ["Si", 0.4963, 0.3375, 0.6625], ["N", 0.1371, 0.3261, 0.9613], ["Ti", 0.3826, 0.3033, 0.8294], ["O", 0.8119, 0.6438, 0.9633], ["Si", 0.3309, 0.0734, 0.8795], ["O", 0.5128, 0.3566, 0.6986], ["O", 0.3337, 0.0972, 0.807], ["Ti", 0.1327, 0.0285, 0.8091], ["Ti", 0.5679, 0.1773, 0.8452], ["N", 0.7859, 0.8503, 0.8741], ["Ti", 0.8185, 0.9796, 0.7251], ["O", 0.9412, 0.1427, 0.854], ["Ti", 0.2008, 0.6865, 0.9427], ["O", 0.3261, 0.6628, 0.964], ["O", 0.9994, 0.5327, 0.9602], ["Ti", 0.1433, 0.1671, 0.674], ["O", 0.2995, 0.7577, 0.908], ["O", 0.6779, 0.3453, 0.9642], ["O", 0.2894, 0.3996, 0.8553], ["O", 0.7571, 0.5224, 0.7223], ["Si", 0.9556, 0.3317, 0.6747], ["O", 0.9649, 0.1813, 0.9129], ["O", 0.7371, 0.2374, 0.8604], ["O", 0.0177, 0.999, 0.6487], ["Ti", 0.9489, 0.5723, 0.7368], ["Ti", 0.9046, 0.2626, 0.8821], ["N", 0.5252, 0.115, 0.7017], ["Si", 0.333, 0.0219, 0.9478], ["O", 0.4621, 0.7462, 0.8031], ["O", 0.1716, 0.0032, 0.6937], ["N", 0.9898, 0.4191, 0.7466], ["O", 0.0122, 0.4883, 0.6487], ["O", 0.6741, 0.8076, 0.9638], ["Ti", 0.0985, 0.3323, 0.7283], ["N", 0.3439, 0.6738, 0.6534], ["O", 0.5087, 0.5068, 0.9638], ["Ti", 0.6483, 0.6498, 0.9428], ["O", 0.9732, 0.1644, 0.7486], ["Ti", 0.0803, 0.3316, 0.8312], ["O", 0.1064, 0.4616, 0.6938], ["N", 0.3365, 0.1786, 0.6521], ["N", 0.428, 0.2385, 0.8636], ["O", 0.6559, 0.9715, 0.9086], ["Ti", 0.9853, 0.8106, 0.6775], ["Si", 0.3728, 0.8333, 0.8758], ["Ti", 0.6972, 0.6569, 0.7365], ["O", 0.1841, 0.9709, 0.8584], ["N", 0.807, 0.3142, 0.6958], ["Si", 0.6319, 0.8311, 0.8896], ["O", 0.1559, 0.3056, 0.6471], ["Si", 0.0105, 0.7706, 0.78], ["O", 0.324, 0.1499, 0.9655], ["Ti", 0.4839, 0.143, 0.7796], ["O", 0.2895, 0.0461, 0.9145], ["N", 0.6241, 0.9194, 0.7026], ["Ti", 0.6653, 0.3161, 0.7182], ["Ti", 0.8099, 0.4673, 0.9382], ["O", 0.5399, 0.0278, 0.8158], ["O", 0.8806, 0.8635, 0.7029], ["N", 0.8407, 0.2011, 0.6486], ["Ti", 0.2961, 0.7915, 0.7431], ["O", 0.9847, 0.713, 0.8729], ["N", 0.824, 0.1493, 0.9628], ["Ti", 0.4026, 0.3633, 0.7336], ["O", 0.7963, 0.3145, 0.9166], ["O", 0.5696, 0.6822, 0.9086], ["Si", 0.9968, 0.1785, 0.9479], ["O", 0.4101, 0.2208, 0.752], ["O", 0.0137, 0.675, 0.6989], ["Si", 0.5693, 0.0129, 0.7255], ["O", 0.9938, 0.0291, 0.9619], ["N", 0.4444, 0.9721, 0.7543], ["O", 0.3584, 0.6628, 0.7472], ["N", 0.5401, 0.5262, 0.7602], ["N", 0.6334, 0.316, 0.6485], ["O", 0.8561, 0.69, 0.6489], ["N", 0.2026, 0.8481, 0.9604], ["Ti", 0.6625, 0.1677, 0.6662], ["N", 0.8394, 0.6371, 0.7726], ["O", 0.7211, 0.0774, 0.7446], ["N", 0.487, 0.5163, 0.8163]]}, "definitions": "The barrier for holes is the channel's valence edge less the insulator's, and that for electrons is the insulator's conduction edge less the channel's. By our own rule, the glass's valence edge passes over one filled level for every 20 anions, which in oxides usually puts it 0.2 to 0.7 eV under the highest, and with nitrogen can put it further. Its conduction edge passes over up to as many empty levels that are spread over fewer than ten atoms.", "run_times": ["r²SCAN and HSE06 on the channel's crystal (8 atoms): 8 s on 16 vCPUs (Intel Xeon).", "melt, quench and vibrations of the glass with PET-MAD, 6 runs (110 atoms): 1,357 to 1,511 s each on 4 vCPUs (Intel Xeon).", "r²SCAN relaxation of the glass in the DFT code, 6 runs (110 atoms): 198 to 431 s each on 16 vCPUs (AMD EPYC, Intel Xeon).", "levels of the glass in the DFT code, once with HSE06 and twice with dielectric-dependent PBE0, 6 runs (110 atoms): 346 to 658 s each on 16 vCPUs (AMD EPYC, Intel Xeon).", "melt and quench of the insulator on the channel with PET-MAD, 10 runs (288 atoms): 726 to 2,466 s each on 16 vCPUs (AMD EPYC, Intel Xeon).", "r²SCAN relaxation of the stack in the DFT code, 10 runs (384 atoms): 196 to 513 s each on 16 vCPUs (AMD EPYC, Intel Xeon)."]}